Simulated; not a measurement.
{"formula": "YMgTl", "space_group": "P-62m", "property": "Seebeck coefficient against doping and temperature", "of": {"carriers": "electrons"}, "method": {"name": "Boltzmann equation at a constant relaxation time, on HSE06's bands with spin–orbit coupling, as our own script fitted them to its levels and r²SCAN's", "program": "The DFT code and BoltzTraP2 26.3.1", "known_error": "In our tests on five undoped semimetals at 300 K, it had the wrong sign in two, and missed the measured coefficients by 8 to 79 μV/K, while it gave another, Fe₂VAl, a false gap of about 1 eV. In later tests with the DFT code on ScAs and WSi₂, whose bands overlap by over 1 eV, it had the right signs, and missed their small coefficients by up to 7 μV/K. Our only test on a doped crystal whose bands overlap by over 0.1 eV in r²SCAN was Cu₃SbSe₄, which is really a semiconductor, and there it missed measured coefficients by up to 370 μV/K."}, "notes": ["BoltzTraP2 interpolated the bands from 625 k-points that symmetry leaves distinct, and misses further points near the edges by about 2 meV.", "Each mass is that of one parabolic band with as many electrons and the same conductivity or Seebeck coefficient. Those are of the electrons alone, and count the undoped crystal's own among them.", "The values without an axis are for grains of all orientations side by side.", "While one sign of carrier conducts, the coefficient depends on how the relaxation time changes with energy, and not on its length. The second set of values has scattering in proportion to the density of states, which in doped crystals missed measurements by more, nearly always falling short, and sometimes had the wrong sign. Among undoped semimetals it had the measured sign in CoSi, NbP, NbAs, TaAs and ScAs, but on r²SCAN's bands not in Fe₂VAl.", "Doping only moves the Fermi level in the static crystal's bands, which is crude at 10²¹ per cm³. Phonon drag and polarons are left out, and whether the crystal can be so doped or so heated isn't calculated."], "caution": "Some of these results are doubtful; see the notes after them.", "values": {"net_doping_per_cm3": [1e+18, 1e+19, 1e+20, 1e+21], "seebeck_coefficient_microvolt_per_K": {"300 K": [-26, -26, -27, -27], "600 K": [-35, -36, -42, -53], "900 K": [-31, -32, -41, -67]}, "seebeck_coefficient_with_scattering_by_density_of_states_microvolt_per_K": {"300 K": [-5, -5, -1, 41], "600 K": [0, 0, 4, 44], "900 K": [8, 8, 11, 38]}, "seebeck_coefficient_by_axis_microvolt_per_K": {"a": {"300 K": [-15, -16, -16, -41], "600 K": [-25, -26, -33, -73], "900 K": [-28, -29, -39, -85]}, "c": {"300 K": [-34, -34, -34, -18], "600 K": [-43, -44, -49, -39], "900 K": [-34, -35, -42, -53]}}, "conductivity_over_relaxation_time_1e18_per_ohm_m_s": {"300 K": [32, 32, 36, 62], "600 K": [34, 34, 36, 60], "900 K": [37, 37, 39, 57]}, "conductivity_over_relaxation_time_by_axis_1e18_per_ohm_m_s": {"a": {"300 K": [21, 21, 22, 35], "600 K": [22, 22, 23, 37], "900 K": [24, 24, 25, 38]}, "c": {"300 K": [54, 55, 63, 110], "600 K": [57, 58, 63, 100], "900 K": [63, 63, 66, 96]}}, "undoped_seebeck_coefficient_microvolt_per_K": {"300 K": -26, "600 K": -35, "900 K": -31}, "undoped_seebeck_coefficient_with_scattering_by_density_of_states_microvolt_per_K": {"300 K": -5, "600 K": 0, "900 K": 8}, "undoped_seebeck_coefficient_by_axis_microvolt_per_K": {"a": {"300 K": -15, "600 K": -25, "900 K": -28}, "c": {"300 K": -34, "600 K": -43, "900 K": -34}}, "undoped_conductivity_over_relaxation_time_1e18_per_ohm_m_s": {"300 K": 32, "600 K": 34, "900 K": 37}, "undoped_conductivity_over_relaxation_time_by_axis_1e18_per_ohm_m_s": {"a": {"300 K": 21, "600 K": 22, "900 K": 24}, "c": {"300 K": 54, "600 K": 57, "900 K": 63}}, "undoped_carriers_of_each_sign_per_cm3": {"300 K": 1.6e+20, "600 K": 2e+20, "900 K": 2.7e+20}, "fermi_level_above_the_conduction_band_bottom_eV": {"300 K": [0.13, 0.13, 0.16, 0.32], "600 K": [0.11, 0.12, 0.14, 0.29], "900 K": [0.1, 0.1, 0.12, 0.26]}, "conductivity_mass_in_electron_masses": {"300 K": [0.22, 0.22, 0.25, 0.54], "600 K": [0.28, 0.28, 0.31, 0.57], "900 K": [0.39, 0.39, 0.41, 0.64]}, "seebeck_mass_in_electron_masses": {"300 K": [0.56, 0.56, 0.59, 1.1], "600 K": [0.68, 0.68, 0.72, 1.2], "900 K": [0.87, 0.87, 0.9, 1.2]}, "highest_power_factor_over_relaxation_time_1e10_W_per_m_K2_s": {"300 K": 4.5, "600 K": 17, "900 K": 26}, "doping_at_that_power_factor_per_cm3": {"300 K": 1e+21, "600 K": 1e+21, "900 K": 1e+21}, "seebeck_coefficient_at_that_power_factor_microvolt_per_K": {"300 K": -27, "600 K": -53, "900 K": -67}, "overlap_of_these_bands_eV": 0.65}, "structure": {"cell": {"a": 7.539, "c": 4.63}, "sites": [["Y", "3f", 0.429, 0, 0], ["Mg", "3g", 0.7571, 0, 0.5], ["Tl", "1a", 0, 0, 0], ["Tl", "2d", "1/3", "2/3", 0.5]], "relaxed_in": "r²SCAN", "starting_structure": "a measured one from the Crystallography Open Database"}, "ground_state": {"method": "r²SCAN", "program": "dft", "energy_above_hull_meV_per_atom": 0, "magnetic_order": "none"}, "notes_on_the_results": {"notes": ["The bands are r²SCAN's, corrected by a fit to HSE06's own levels at 39 k-points. Near the edges the fit misses a point that is left out of it by about 8 meV, on average.", "The bands have an overlap of 0.65 eV, against an overlap of 0.55 eV in r²SCAN with spin–orbit coupling. A narrow gap or an overlap can change much with the method, and these results with it.", "Within 0.3 eV of their bottom, the conduction bands have minima at a point near k = (0.27, 0.07, 0) (one valley), at A (one valley, 0.10 eV higher), at A (one valley, 0.23 eV higher), at a point near k = (0.5, 0, 0.25) (6 valleys, in one spin–orbit branch, 0.28 eV higher) and further off at other points. Here k is in the reciprocal axes of the conventional cell. Valleys with a barrier of under 15 meV between them count as one. Where the coupling parts the spins, a valley that is named for a point may lie beside it.", "If the real crystal has a gap, even HSE06 may leave it too narrow or closed, since the structure was relaxed without one, which can move the bonds that set it.", "The undoped crystal's own electrons and holes change the coefficient by 10 μV/K or more up to 10²⁰ per cm³ at 300 K, up to 10²¹ at 600 K and up to 10²¹ at 900 K, and the second set's often at heavier doping and lower temperature too. Those values hang on the overlap, and on giving electrons and holes the same relaxation time.", "The undoped values hang on the overlap, and the coefficient above all on the assumption that electrons and holes have the same relaxation time. At 900 K the two sets disagree even in its sign, so the bands alone don't settle it.", "The highest power factor is sought among the dopings of 10¹⁷ to 10²¹ per cm³ that give the coefficient the carriers' own sign, and leave the Fermi level within 0.5 eV of the overlap. At 300, 600 and 900 K it is still rising at one of those limits. At 300, 600 and 900 K its coefficient is under 100 μV/K in size, so the carriers' own conduction of heat would leave a poor thermoelectric."]}, "run_times": {"this_property": ["r²SCAN+SOC single point with band energies, 9 runs (9 atoms, 324 k-points): from 16 s (bands at 9 k-points) to 46 s (bands at 125 k-points) on 16 vCPUs (AMD EPYC), summing to 4.3 min.", "Gaussian-process model of a hybrid's correction to the bands, 3 runs: 4 to 6 s each on 4 vCPUs (Intel Xeon), summing to 15 s.", "HSE06+SOC single point with band energies, 2 runs (9 atoms, 36 k-points, light settings): 3.3 min (bands at 12 k-points) and 5.5 min (bands at 18 k-points) on 16 vCPUs (AMD EPYC).", "BoltzTraP2, band interpolation and Boltzmann transport (9 atoms, 26 bands, 625 irreducible k-points): 27 s on 4 vCPUs (Intel Xeon).", "BoltzTraP2, band interpolation and search for valleys (9 atoms, 26 bands, 625 irreducible k-points): 15 s on 4 vCPUs (Intel Xeon).", "Together these used 3.6 vCPU-hours."]}}